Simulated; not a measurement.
{"formula": "CaGa4O7", "space_group": "C2/c", "property": "elastic stiffness", "method": {"name": "r²SCAN, from the stresses under strains of about 1% with the atoms relaxed, at 0 K", "program": "dft", "known_error": "In our tests of r²SCAN on semiconductors and insulators without moments, the bulk modulus was typically 6% from the measured one (167 crystals), and the shear modulus 4%, mostly too high (57)."}, "notes": ["The constants are the independent ones, in Voigt's notation, with x along a and y in the plane of a and b.", "The first three moduli are a polycrystal's, as Hill's means of Reuss's and Voigt's bounds, and they give the sound speeds and the Debye temperature. The hydrostatic bulk modulus is a single crystal's, in the limit of zero pressure. The minimum conductivity is Cahill's estimate of what vibrations alone would carry in the same solid fully disordered, at high temperature, and isn't the crystal's.", "An elastically stable crystal can still have unstable vibrations.", "The remaining notes are on the crystal's structure and ground state.", "The gap in r²SCAN is typically 20 to 30% too narrow, by our tests."], "structure": {"cell": {"a": 13.112, "b": 9.119, "c": 5.617, "beta": 104.76}, "sites": [["Ca", "4e", 0, 0.2067, 0.25], ["Ga", "8f", 0.121, 0.4365, 0.7447], ["Ga", "8f", 0.16, 0.0853, 0.8135], ["O", "4e", 0, 0.4641, 0.25], ["O", "8f", 0.1136, 0.2499, 0.6355], ["O", "8f", 0.1141, 0.0659, 0.0936], ["O", "8f", 0.1929, 0.4384, 0.08]], "relaxed_in": "r²SCAN", "starting_structure": "a measured one from the Crystallography Open Database"}, "values": {"bulk_modulus_GPa": 114, "shear_modulus_GPa": 36.7, "young_modulus_GPa": 99.3, "poisson_ratio": 0.35, "elastically_stable": true, "elastic_constants_GPa": {"C11": 155, "C12": 87.6, "C13": 79.3, "C22": 183, "C23": 78.4, "C33": 200, "C44": 43.2, "C55": 38.7, "C66": 21.7, "C15": 10.1, "C25": -1.0, "C35": -8.5, "C46": 11.2}, "density_g_per_cm3": 4.41, "hydrostatic_bulk_modulus_GPa": 113, "bulk_modulus_bounds_GPa": [113, 114], "shear_modulus_bounds_GPa": [33.1, 40.2], "universal_anisotropy_index": 1.1, "bulk_over_shear_modulus": 3.1, "young_moduli_along_x_y_z_GPa": [97.9, 126, 147], "linear_compressibilities_along_x_y_z_per_TPa": [3.75, 2.61, 2.47], "longitudinal_sound_speed_km_per_s": 6.07, "transverse_sound_speed_km_per_s": 2.88, "mean_sound_speed_km_per_s": 3.24, "debye_temperature_K": 405, "minimum_lattice_thermal_conductivity_W_per_m_K": 1.2}, "ground_state": {"method": "r²SCAN", "program": "dft", "energy_above_hull_meV_per_atom": 0, "magnetic_order": "none"}, "run_times": {"this_property": ["r²SCAN relaxation in a fixed cell for the elastic constants, 9 runs (24 atoms, 60 k-points): from 13 s (3 steps) to 86 s (5 steps) on 16 vCPUs (AMD EPYC), summing to 5.5 min."]}}